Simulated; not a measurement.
{"formula": "KTl2MgF5", "space_group": "Immm", "property": "effective masses", "method": {"name": "r²SCAN without spin–orbit coupling or phonons, as the bare bands' conductivity masses, averaged over each edge's carriers at 300 K", "program": "The DFT code and BoltzTraP2 26.3.1"}, "notes": ["A carrier's mass is the harmonic mean over directions.", "The distance to the next band is the least at one k-point, among the states within 0.1 eV of the edge.", "Spin–orbit coupling on its heavy atoms can change the masses markedly.", "Coordinates of k are in the reciprocal axes of the conventional cell.", "The remaining notes are on the crystal's structure and ground state.", "Without spin–orbit coupling, the gap in r²SCAN of a halide of Tl or Pb is typically about 10% too narrow.", "With spin–orbit coupling a gap in r²SCAN is usually too narrow, so it needn't be nearer the real one than the gap without."], "caution": "Some of these results are doubtful; see the notes after them.", "structure": {"cell": {"a": 3.884, "b": 6.016, "c": 13.283}, "sites": [["K", "2a", 0, 0, 0], ["Tl", "4j", 0.5, 0, 0.292], ["Mg", "2c", 0.5, 0.5, 0], ["F", "2d", 0.5, 0, 0.5], ["F", "8l", 0, 0.232, 0.3928]], "relaxed_in": "r²SCAN", "starting_structure": "a calculated one from the Alexandria database"}, "values": {"electron_mass_mₑ": 0.71, "electron_masses_by_direction_mₑ": {"along a": 0.42, "along b": 0.63, "along c": 3.7}, "electron_density_of_states_mass_mₑ": 1.5, "effective_density_of_conduction_states_at_300_K_per_cm3": 4.7e+19, "conduction_bottom_at": "zone-boundary point k = (0.5, 0.5, 0)", "distance_to_the_next_conduction_band_eV": 0.06, "hole_mass_mₑ": 4.1, "hole_masses_by_direction_mₑ": {"along c": 3.0, "along a": 3.8, "along b": 7.0}, "hole_density_of_states_mass_mₑ": 7.2, "effective_density_of_valence_states_at_300_K_per_cm3": 4.8e+20, "valence_top_at": "near k = (0.33, 0, 0)", "distance_to_the_next_valence_band_eV": 0.07}, "ground_state": {"method": "r²SCAN", "program": "dft", "energy_above_hull_meV_per_atom": 55, "magnetic_order": "none"}, "notes_on_the_results": {"on_the_method": {"known_error": "We have no test on bands as narrow as its holes', whose masses depend strongly on the functional, and whose real carriers often hop as small polarons."}}, "run_times": {"this_property": ["r²SCAN single point with band energies, 2 runs (9 atoms, 60 k-points): 8 s (bands at 1 k-point) and 15 s (bands at 77 k-points) on 4 vCPUs (Intel Xeon).", "r²SCAN single point with band energies, 4 runs (9 atoms, 60 k-points): from 8 s (bands at 320 k-points) to 11 s (bands at 252 k-points) on 16 vCPUs (Intel Xeon), summing to 38 s.", "BoltzTraP2, band interpolation and Boltzmann transport (9 atoms, 4 bands, 579 irreducible k-points): 6 s on 4 vCPUs (Intel Xeon).", "Together these used 12 vCPU-minutes."]}}